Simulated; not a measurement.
{"formula": "NiPd6Ga2", "space_group": "Fmmm", "property": "altermagnetism and spin splitting", "method": {"name": "r²SCAN", "program": "dft", "known_error": "Its classing of a given order agreed with a second analysis for all 137 antiferromagnets in our tests, so it is as sure as the calculated order and structure."}, "notes": ["The remaining notes are on the crystal's structure and ground state.", "r²SCAN can give a metal moments that are too large, or that the real one lacks, and can choose the wrong order."], "structure": {"cell": {"a": 4.061, "b": 10.248, "c": 12.29}, "sites": [["Ni", "4a", 0, 0, 0], ["Pd", "8h", 0, 0.3415, 0], ["Pd", "16m", 0, 0.1512, 0.1691], ["Ga", "8i", 0, 0, 0.3432]], "relaxed_in": "r²SCAN", "starting_structure": "a calculated one from the Alexandria database"}, "values": {"is_altermagnet": false, "largest_spin_moment_within_a_sphere_μB": 0.89}, "ground_state": {"method": "r²SCAN", "program": "dft", "energy_above_hull_meV_per_atom": 26, "magnetic_order": "antiferromagnetic"}, "notes_on_the_results": {"notes": ["In the calculated order, spins are parallel out to 4.06 Å, and opposed in all of the Ni–Ni pairs at 5.51 Å and in none at 6.47 Å. The real crystal's pattern can be another.", "It isn't an altermagnet, since a translation takes one spin's atoms to the other's, which makes the two spins' bands the same at every k-point. None of the orders that were searched is one."]}}